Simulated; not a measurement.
{"formula": "Ba2RuAuN", "space_group": "P4/mmm", "property": "band gap", "method": {"name": "HSE06, without phonons or spin–orbit coupling, but for the values that name the coupling", "program": "dft", "known_error": "In our tests HSE06 closed several narrow gaps, of up to 0.3 eV, and an optical one of 0.75 eV. A zero can also be false where the real crystal has a lower symmetry."}, "notes": ["The calculation keeps the crystal's symmetry, so it could miss a gap that needs orbitals or charges to order, or atoms to pair."], "values": {"band_gap_eV": 0.0, "band_gap_with_spin_orbit_eV": 0.0}, "structure": {"cell": {"a": 5.701, "c": 3.779}, "sites": [["Ba", "2e", 0, 0.5, 0.5], ["Ru", "1a", 0, 0, 0], ["Au", "1c", 0.5, 0.5, 0], ["N", "1b", 0, 0, 0.5]], "relaxed_in": "r²SCAN+rVV10", "starting_structure": "a calculated one from the Alexandria database"}, "ground_state": {"method": "r²SCAN+rVV10", "program": "dft", "energy_above_hull_meV_per_atom": 51, "band_gap_eV": 0.0, "band_gap_with_spin_orbit_eV": 0.0, "magnetic_order": "none"}, "notes_on_the_results": {"notes": ["When HSE06 is made self-consistent with spin–orbit coupling, there is still no gap."]}, "run_times": {"this_property": ["HSE06 single point with band energies (5 atoms, 175 k-points, bands at 9 k-points): 15 s on 16 vCPUs (AMD EPYC).", "HSE06 single point (5 atoms, 175 k-points): 14 s on 16 vCPUs (AMD EPYC).", "r²SCAN+SOC single point with band energies (5 atoms, 192 k-points, with a search for the band edges over many further k-points): 8 s on 16 vCPUs (AMD EPYC).", "HSE06+SOC single point with band energies (5 atoms, 175 k-points, bands at 4 k-points): 80 s on 16 vCPUs (AMD EPYC).", "r²SCAN single point, 2 runs (5 atoms): 8 s (72 k-points) and 13 s (648 k-points) on 4 vCPUs (AMD EPYC).", "r²SCAN single point with band energies (5 atoms, 350 k-points, bands at 165 k-points): 16 s on 4 vCPUs (AMD EPYC).", "Together these used 34 vCPU-minutes."]}}